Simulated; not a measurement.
{"formula": "K3Pu2O7", "space_group": "Cmc2_1", "property": "relaxed structure and formation energy", "method": {"name": "r²SCAN+U (U = 1 eV on Pu)", "program": "dft", "known_error": "On 18 oxides and halides of Np and Pu in our tests, each left out of the fit of its elements' energies, it missed measured formation enthalpies by 0.04 eV per atom on average, but, partly against estimated enthalpies, it put some halides 0.05 to 0.27 too low."}, "notes": ["A learned potential took the relaxation's first steps, and DFT finished it. No distortion of lower symmetry was looked for, except any that an order of spins or orbitals brings, so the crystal may be unstable against one.", "The values with spin–orbit coupling rest on a further run, with no atom moved and the spins started along c. All the others leave it out.", "The hull is built from a list of measured and predicted phases of these elements, in the same method. Most of those were relaxed by a learned potential and then loosely by DFT, which in a few left the potential's cell as it was.", "The energies of the metals with a U, and of O₂, F₂ and Cl₂, each have a shift that is fitted to measured formation enthalpies.", "The density takes Pu's mass number as 244.", "A label such as K1 counts that element's sites, in the structure's order.", "The formation energy is relative to bcc K, Pu's fitted energy and O₂'s fitted energy.", "Our list of phases has no other structure of this formula, so none was compared.", "The moments on plutonium are the spins alone, without the orbital moment, which opposes the spin and is usually as large or larger. The real moments on plutonium, and their order, may be quite different, or they may vanish.", "Plutonium has no stable isotope, so this crystal is radioactive.", "The formation energy isn't corrected for spin–orbit coupling.", "In our tests on NpO₂ and PuO₂, the gap in r²SCAN+U was 0.9 to 1.4 eV too narrow (against the measured gaps in McCleskey et al., J. Appl. Phys. 113, 013515, 2013).", "With spin–orbit coupling a gap in r²SCAN+U is usually too narrow, so it needn't be nearer the real one than the gap without.", "r²SCAN+U can choose the wrong magnetic order, or give one to a crystal that really has none.", "With a U, an order of the f orbitals can distort a crystal far more than it really does."], "caution": "Some of these results are doubtful; see the notes after them.", "structure": {"cell": {"a": 6.054, "b": 21.673, "c": 6.059}, "sites": [["K", "4a", 0, 0.0611, 0], ["K", "4a", 0, 0.25, 0.0002], ["K", "4a", 0, 0.4394, 0.0025], ["Pu", "4a", 0, 0.1533, 0.5005], ["Pu", "4a", 0, 0.3485, 0.5001], ["O", "4a", 0, 0.0658, 0.5066], ["O", "4a", 0, 0.245, 0.4959], ["O", "4a", 0, 0.4392, 0.4982], ["O", "8b", 0.2469, 0.1542, 0.7511], ["O", "8b", 0.2484, 0.1545, 0.2535]], "relaxed_in": "r²SCAN+U (U = 1 eV on Pu)", "before_relaxation": {"source": "a calculated one from the Alexandria database", "space_group": "I4/mmm", "cell": {"a": 4.29, "c": 21.976}, "sites": [["K", "2a", 0, 0, 0], ["K", "4e", 0, 0, 0.1899], ["Pu", "4e", 0, 0, 0.4035], ["O", "2b", 0, 0, 0.5], ["O", "4e", 0, 0, 0.3144], ["O", "8g", 0, 0.5, 0.0949]]}}, "values": {"formation_energy_eV_per_atom": -2.551, "energy_above_hull_meV_per_atom": 50, "band_gap_eV": 1.27, "gap_is_direct": false, "least_direct_gap_eV": 1.41, "density_g_per_cm3": 5.99, "volume_Å3_per_atom": 16.56, "magnetic_order": "ferrimagnetic", "kind_of_order_is_decided_in_this_method": true, "net_moment_μB_per_formula_unit": 1.0, "band_gap_with_spin_orbit_eV": 1.16, "dimensions_of_bonding": 3, "is_polar": false, "nearest_neighbours_Å": {"Pu–O": 1.9, "K–O": 2.63}, "neighbours": {"K1": "9 O at 2.75 to 3.07 Å", "K2": "12 O at 2.97 to 3.06 Å [KO₁₂ cuboctahedron]", "K3": "9 O (1 at 2.63 and 8 at 2.95 to 3.06 Å)", "Pu1": "6 O at 1.90 to 2.13 Å [PuO₆ octahedron, uneven bonds]", "Pu2": "6 O at 1.96 to 2.24 Å [PuO₆ octahedron, uneven bonds]", "O1": "1 Pu at 1.90 Å and 5 K at 2.75 to 3.07 Å", "O2": "2 Pu at 1.99 and 2.24 Å (179° apart) and 4 K (1 at 3.01, 2 at 3.03 and 1 at 3.06 Å)", "O3": "1 Pu at 1.96 Å and 5 K (1 at 2.63 and 4 at 3.00 to 3.06 Å)", "O4 and O5": "2 Pu at 2.12 to 2.16 Å (178° apart) and 4 K at 2.93 to 2.99 Å"}, "shortest_distances_of_other_pairs_Å": {"K–Pu": 3.6}, "lowest_mixture_of_other_formulas": [{"formula": "K2PuO4", "space_group": "I4/mmm", "share_of_atoms": 0.875, "formation_energy_eV_per_atom": -2.456, "structure_is_from": "the Materials Project"}, {"formula": "PuO2", "space_group": "Fm-3m", "share_of_atoms": 0.125, "formation_energy_eV_per_atom": -3.613, "structure_is_from": "the Materials Project"}], "energy_above_that_mixture_meV_per_atom": 50}, "notes_on_the_results": {"notes": ["The crystal's structure is within 0.1 Å of space group Cmcm.", "The crystal's relaxation began in space group I4/mmm with 12 atoms in the primitive cell, and didn't keep that symmetry.", "Through its 6 O, each Pu shares corners with 5 Pu (Pu–O–Pu 178 to 179°). That count leaves out K.", "Occupations of the f shells' natural orbitals, out of 1 for each spin, with U = 1 eV on Pu: Pu1, majority 0.99, 0.98, 0.57, 0.36, 0.32, 0.21, 0.20 and minority 0.33, 0.23 × 2, 0.16 × 2, 0.09, 0.00; Pu2, majority 0.98 × 3, 0.38, 0.28 × 2, 0.03 and minority 0.22, 0.18 × 2, 0.09, 0.08, 0.07, 0.00. These 5f orbitals are found without spin–orbit coupling, which would mix them, so the real states are combinations of them.", "The electrons with a U may settle in several states, and this is the lowest that a search found in this cell. The orbitals with a U have less symmetry than the starting structure, and the atoms were free to follow.", "The band gap runs from the top of the valence bands at a point near k = (0, 0.94, 0.42) in the majority spin to the bottom of the conduction bands at Γ in the other. The least direct gap within one spin lies at a point near k = (0, 0, 0.43). Here k is in the reciprocal axes of the conventional cell."]}, "run_times": {"relaxation_and_ground_state": ["The learned potential PET-OMat, first guess at the structure, which DFT may not use (12 atoms): 9 s on 4 vCPUs (AMD EPYC).", "r²SCAN+U single point, 15 runs: from 33 s to 3.6 min (both of those: 12 atoms, 64 k-points, spin-polarised) on 4 vCPUs (Intel Xeon), summing to 19 min.", "r²SCAN+U single point, 13 runs: from 22 s (12 atoms, 64 k-points, spin-polarised) to 4.2 min (24 atoms, 48 k-points, spin-polarised, light settings) on 16 vCPUs (Intel Xeon), summing to 17 min.", "r²SCAN+U search for the lowest filling of the orbitals, 3 runs (spin-polarised, light settings): from 83 s (24 atoms, 9 k-points) to 6.7 min (12 atoms, 25 k-points) on 4 vCPUs (Intel Xeon), summing to 9.8 min.", "r²SCAN+U relaxation, 11 runs (spin-polarised): from 95 s (12 atoms, 200 k-points, 4 steps) to 21 min (24 atoms, 48 k-points, 13 steps) on 16 vCPUs (Intel Xeon), summing to 87 min.", "r²SCAN+U single point with band energies, 4 runs (24 atoms, spin-polarised): from 77 s (20 k-points, bands at 19 k-points) to 3.5 min (100 k-points, bands at 76 k-points) on 16 vCPUs (Intel Xeon), summing to 9.8 min.", "r²SCAN+U+SOC single point with band energies, 2 runs (24 atoms, 20 k-points): 7.8 min (bands at 19 k-points) and 31 min (with a search for the band edges over many further k-points) on 16 vCPUs (Intel Xeon).", "Together these used 42 vCPU-hours."]}}